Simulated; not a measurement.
{"formula": "Rb2MnNp2S6", "space_group": "C2/m", "property": "orbital make-up of the electronic states", "method": {"name": "r²SCAN+rVV10, with Löwdin's projections of the states", "program": "our DFT code", "known_error": "In our tests on 61 crystals, our DFT code and VASP agreed within 0.05 eV on a centre and 1 point on a share nine times in ten, but another choice of orbitals often changes a share by 10 to 60% of itself, and typically moves a centre by 0.1 eV, or by 0.3 for an early metal's d and 0.7 for a metal's p."}, "notes": ["Our DFT code projects the states on free atoms' orbitals, made orthogonal by Löwdin's method, and our own script averages over energy, so counts and shares are approximate.", "A shell's centre is the mean energy of the middle 80% of its filled states, over all its element's atoms, and its marks are the means around their 10% and 90% points. Its count includes its share of the bonds, so a formally empty shell has one too.", "Energies are from the valence-band top, and states are counted down to −12 eV, or −17 for Rb 4p, Np 6d and S 3p. A shell may have gaps between its marks, so its centre is a mean and needn't be a level. Weight in a distant band can pull a mark far out, and the centre too.", "In reality the 5f states of Np are much changed by spin–orbit coupling and by correlation, which are left out, so their figures are only a rough guide.", "The shares of the highest filled and the lowest empty state are means over any states that are degenerate with them. Those within 0.3 eV can differ, since a flatter band nearby can outweigh that state.", "The rest of the states lies in shells that aren't named, such as most elements' outer s, or in no orbital, as between the atoms. Most metals' empty p shells aren't projected on, so their neighbours' counts and shares take in part of that weight.", "The d shell of Np is wide enough to take in part of the neighbours' states, so its weight in the filled states can be too high.", "These states are calculated without spin–orbit coupling, which would split Rb 4p.", "The remaining notes are on the crystal's structure and ground state.", "A partly filled 5f shell has several states in r²SCAN, and a calculation can end in one that is up to 0.1 eV per atom above the lowest, with another gap and another ranking of the magnetic orders.", "The ground state's moments on neptunium are the spins alone, without the orbital moments that spin–orbit coupling brings. The real moments on neptunium, and their order, may be quite different, or they may vanish.", "r²SCAN puts the filled 5f levels of neptunium too high and the empty ones too low, so the real gap may be much wider than r²SCAN's.", "With spin–orbit coupling a gap in r²SCAN+rVV10 is usually too narrow, so it needn't be nearer the real one than the gap without.", "r²SCAN+rVV10 can choose the wrong magnetic order, or give one to a crystal that really has none."], "structure": {"cell": {"a": 6.809, "b": 11.775, "c": 8.071, "beta": 105.98}, "sites": [["Rb", "4g", 0, 0.1642, 0], ["Mn", "2c", 0, 0, 0.5], ["Np", "4h", 0, 0.3337, 0.5], ["S", "4i", 0.2644, 0, 0.316], ["S", "8j", 0.2265, 0.1656, 0.6867]], "relaxed_in": "r²SCAN+rVV10", "starting_structure": "a calculated one from the Alexandria database"}, "values": {"filled_shells": {"Rb 4p": {"electrons_per_atom": 6.0, "centre_eV": -10.8, "lower_mark_eV": -11.4, "upper_mark_eV": -10.6}, "Mn 3d": {"electrons_per_atom": 5.3, "centre_eV": -2.57, "lower_mark_eV": -3.5, "upper_mark_eV": -0.7}, "Np 6d": {"electrons_per_atom": 2.3, "centre_eV": null, "lower_mark_eV": null, "upper_mark_eV": -1.8}, "Np 5f": {"electrons_per_atom": 3.9, "centre_eV": -0.88, "lower_mark_eV": -2.1, "upper_mark_eV": -0.3}, "S 3p": {"electrons_per_atom": 4.7, "centre_eV": -2.26, "lower_mark_eV": -3.6, "upper_mark_eV": -1.0}}, "shares_within_0.3_eV_of_the_valence_band_top_percent": {"S 3p": 47, "Np 5f": 28, "Mn 3d": 20, "Np 6d": 3, "the rest": 3}, "shares_within_0.3_eV_of_the_conduction_band_bottom_percent": {"Np 5f": 84, "S 3p": 6, "Np 6d": 4, "Mn 3d": 2, "the rest": 3}, "shares_of_the_highest_filled_state_percent": {"S 3p": 52, "Mn 3d": 22, "Np 5f": 21, "Np 6d": 3, "the rest": 2}, "shares_of_the_lowest_empty_state_percent": {"Np 5f": 87, "S 3p": 4, "Np 6d": 3, "Mn 3d": 2, "the rest": 3}}, "ground_state": {"method": "r²SCAN+rVV10", "program": "our DFT code", "energy_above_hull_meV_per_atom": 34, "magnetic_order": "antiferromagnetic"}, "notes_on_the_results": {"notes": ["Part of Np 6d lies far down, among the s bands, which pull its lower mark down to −12.2 eV, and can pull its centre too, which comes out at −4.41 eV, so neither is given as a value.", "The highest energy at which Rb 4p holds most of the states is −10.43 eV, and the next band begins 6.05 eV above that."]}, "run_times": {"this_property": ["Our DFT code, r²SCAN+rVV10 single point with density of states (22 atoms, 36 k-points, 378-point k-mesh for the density of states, spin-polarised): 23 min on 16 vCPUs (Intel Xeon)."]}}